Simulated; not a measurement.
{"formula": "RhSeF", "space_group": "C2/m", "property": "lattice thermal conductivity", "of": {"temperature_K": 300}, "method": {"name": "the phonons' Boltzmann equation with three-phonon, four-phonon and isotope scattering, and wave-like tunnelling between branches, on forces from r²SCAN+rVV10", "program": "The DFT code, phono3py 4.13 and FourPhonon 1.3, with our own scripts for the force constants", "known_error": "In our test of r²SCAN+rVV10 near 300 K on 14 crystals of layers or chains, and none of molecules, it was typically a factor of 1.4 from the measured value, and mostly too high."}, "notes": ["The conductivity is a mean over directions, for the perfect lattice as it is at 0 K, whether or not that survives to this temperature.", "The force constants were fitted to the forces in 244 randomly displaced supercells, with Born charges found by perturbation theory with r²SCAN.", "Across weak bonds the value is the least sure: in three layered crystals, other random supercells moved it by 11 to 24%, and the ratio of the best direction to the worst by up to 37%.", "The strongest bonds set the cubic forces' share, which says little of a loosely held atom.", "The carriers' medians are weighted by the heat that each mode carries, and that of the free path needn't be the product of the other two. These medians follow whichever modes still carry the heat, so more scattering can raise them.", "The carriers' speed along a direction is only its part that way, and the figures that name no direction are of the mean.", "Branches are counted from the lowest at each wavevector.", "The phonons' mesh has 2,090 wavevectors, and a listed mode's share of the heat is that of all its equivalent wavevectors together. The modes nearest Γ also stand for the longer waves that the mesh misses, so their shares, and those of the lowest frequencies, depend on the mesh.", "Tunnelling between branches is in the conductivity, and is left out of the shares of the heat and of the medians.", "The grains' walls are taken to scatter every phonon. The values by axis within one grain include tunnelling.", "The crystal is taken as perfectly ordered, and any mixing of its elements on one kind of site, as in a solid solution, would usually lower the conductivity, and greatly if their masses differ widely.", "Wavevectors q are in the reciprocal axes of the conventional cell."], "caution": "The crystal's structure or ground state is in some doubt; see the notes after the results.", "structure": {"cell": {"a": 11.767, "b": 3.403, "c": 6.071, "beta": 124.5}, "sites": [["Rh", "4i", 0.2513, 0, 0.2438], ["Se", "4i", 0.1229, 0, 0.4379], ["F", "4i", 0.3564, 0, 0.0433]], "relaxed_in": "r²SCAN+rVV10", "starting_structure": "a calculated one, made by putting other elements into a structure from the Materials Project or the Crystallography Open Database and relaxing it with the learned potential PET-OMat"}, "values": {"conductivity_W_per_m_K": 16, "conductivity_by_axis_W_per_m_K": {"a": 6.6, "b": 30, "c": 17}, "principal_conductivities_W_per_m_K": [2.0, 17, 30], "isotopically_pure_conductivity_W_per_m_K": 16, "conductivity_in_100_nm_grains_W_per_m_K": 10, "conductivity_by_axis_within_one_100_nm_grain_W_per_m_K": {"a": 4.1, "b": 20, "c": 10}, "frequency_below_which_heat_is_carried_in_100_nm_grains_cm-1": {"50%": 84, "90%": 165}, "percent_of_heat_by_the_lowest_three_branches_in_100_nm_grains": 66, "lattice_thermal_diffusivity_mm2_per_s": 7.3, "isochoric_heat_capacity_MJ_per_m3_K": 2.23, "heat_carriers": {"median_free_path_nm": 39, "median_speed_km_per_s": 2.4, "median_lifetime_ps": 15, "percent_of_heat_capacity_that_carries_half_the_heat": 5.0}, "heat_carriers_along_the_best_direction": {"median_speed_km_per_s": 2.1, "median_lifetime_ps": 14, "percent_of_heat_capacity_that_carries_half_the_heat": 4.2}, "heat_carriers_along_the_worst_direction": {"median_speed_km_per_s": 0.92, "median_lifetime_ps": 32, "percent_of_heat_capacity_that_carries_half_the_heat": 0.56}, "frequency_below_which_heat_is_carried_cm-1": {"50%": 72, "90%": 143}, "percent_of_heat_by_frequency_cm-1": {"0 to 20": 6, "20 to 40": 17, "40 to 60": 17, "60 to 80": 17, "80 to 100": 16, "100 to 120": 10, "120 to 140": 6, "140 to 160": 3, "160 to 180": 3, "over 180": 5}, "percent_of_heat_by_branch": {"1": 22, "2": 23, "3": 29, "4": 13, "5": 7, "6": 4, "7 to 18": 3}, "modes_that_carry_the_most_heat": [{"branch": 3, "at": "q = (0, 1/19, 0)", "equivalent_wavevectors": 2, "frequency_cm-1": 25, "speed_km_per_s": 4.9, "lifetime_ps": 160, "percent_of_heat": 1.7}, {"branch": 2, "at": "q = (1/55, 1/19, 1/11)", "equivalent_wavevectors": 4, "frequency_cm-1": 19, "speed_km_per_s": 2.7, "lifetime_ps": 180, "percent_of_heat": 1.2}, {"branch": 3, "at": "q = (1/55, 0, 1/11)", "equivalent_wavevectors": 2, "frequency_cm-1": 23, "speed_km_per_s": 4.3, "lifetime_ps": 110, "percent_of_heat": 1.1}, {"branch": 3, "at": "q = (2/11, 1/19, −1/11)", "equivalent_wavevectors": 4, "frequency_cm-1": 33, "speed_km_per_s": 4.5, "lifetime_ps": 63, "percent_of_heat": 1.1}, {"branch": 2, "at": "q = (2/11, 0, −1/11)", "equivalent_wavevectors": 2, "frequency_cm-1": 12, "speed_km_per_s": 2.3, "lifetime_ps": 360, "percent_of_heat": 0.9}, {"branch": 3, "at": "q = (2/11, 0, −1/11)", "equivalent_wavevectors": 2, "frequency_cm-1": 24, "speed_km_per_s": 4.5, "lifetime_ps": 91, "percent_of_heat": 0.9}, {"branch": 3, "at": "q = (1/5, 1/19, 0)", "equivalent_wavevectors": 4, "frequency_cm-1": 30, "speed_km_per_s": 4.2, "lifetime_ps": 53, "percent_of_heat": 0.8}, {"branch": 2, "at": "q = (2/11, 1/19, −1/11)", "equivalent_wavevectors": 4, "frequency_cm-1": 20, "speed_km_per_s": 2.7, "lifetime_ps": 130, "percent_of_heat": 0.8}], "heat_capacity_weighted_anharmonic_linewidth_percent_of_frequency": 0.96, "cubic_forces_at_classical_thermal_displacements_percent_of_harmonic": 16, "four_phonon_percent_of_heat_carrying_phonons_scattering": 5, "tunnelling_percent_of_conductivity": 1}, "ground_state": {"method": "r²SCAN+rVV10", "program": "dft", "energy_above_hull_meV_per_atom": 27, "magnetic_order": "none"}, "notes_on_the_results": {"notes": ["The direction of the lowest principal value lies 1° from the normal to b and c.", "The conductivity would be 7% higher without four-phonon scattering, and 11% lower in the relaxation-time approximation.", "Our own correction for the longest sound waves, which phono3py's mesh samples poorly, gives 5% of the conductivity.", "By the fitted force constants, the lowest optical mode at Γ is 102 cm⁻¹, with 56% of its kinetic energy on Rh and 38% on Se; and the lowest mode of the waves that double the cell, at the zone-boundary point q = (1, 0, 0), is 28 cm⁻¹, moving the atoms mostly along c, with 53% of its kinetic energy on Rh and 38% on Se. Under 40 cm⁻¹ the fit can be off by tens of cm⁻¹, and can hide a weak instability. A mode can be low because its atoms are heavy, so these shares needn't show which atom is held most loosely.", "A separate calculation of its harmonic spectrum, by frozen waves, found no imaginary mode at its own wavevectors.", "The remaining notes are on the crystal's structure and ground state.", "The crystal lies 27 meV per atom above another structure of this formula, one from OQMD in space group P3m1.", "In our tests on compounds of Rh, Ir, Pd, Pt or Au with oxygen or a halogen, so narrow a gap in r²SCAN+rVV10 was typically 45 to 65% narrower than HSE06's, which may itself be too wide."]}, "run_times": {"this_property": ["Drawing of randomly displaced supercells: 1 s on 4 vCPUs (AMD EPYC).", "r²SCAN+rVV10 single point, 74 runs (30 atoms): from 6 s (18 k-points) to 30 s (15 k-points) on 16 vCPUs, summing to 20 min.", "r²SCAN+rVV10 single point, 174 runs: from 7 s (18 atoms, 18 k-points) to 46 s (30 atoms, 12 k-points) on 4 vCPUs, summing to 73 min.", "r²SCAN DFPT permittivity and Born charges with their ground state (6 atoms, 225 k-points, further k-points of its own for the field's response): 17 s on 16 vCPUs (AMD EPYC).", "phono3py and FourPhonon, phonon Boltzmann transport with three-phonon scattering and randomly sampled four-phonon processes, after a fit of force constants to given forces (6 atoms, 2,090 three-phonon q-points): 5.2 min on 16 vCPUs (AMD EPYC).", "Together these used 12 vCPU-hours."]}}